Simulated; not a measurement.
{"pair": "K–Fe", "atomic_numbers": [19, 26], "series": ["Short-range repulsion between K and another atom", "Short-range repulsion between Fe and another atom"], "about": "The energy of two neutral atoms as they're pushed together, over that of the separate atoms in the same method. It sets how an ion scatters and slows in plasma etching, sputtering and implantation. Each value is that of the lowest electronic state found with the nuclei at rest. A real collision can be too fast to stay in that state, and can eject electrons, and in a solid the neighbours change the last few eV.", "method": "All-electron calculations in PySCF, spin-unrestricted, with scalar relativity (spin-free X2C), Gaussian nuclei, density fitting and no spin–orbit coupling. The basis is Dyall's uncontracted all-electron triple-zeta one, to which we added even-tempered diffuse functions, and d and f functions in its gaps. It has no counterpoise correction. Of the functionals, r²SCAN is the main one, and only ωB97M-V has a term for dispersion.", "search": "At each distance r²SCAN searched the spins and the numbers of filled σ, π, δ and φ orbitals, in the like double-zeta basis, with real orbitals and the symmetry C2v. It moved one electron at a time, tried the neighbouring distances' configurations and orbitals, and tried opposite spins on the two atoms. The other methods ranked up to twelve of its configurations within 2 eV of its lowest, in that basis. Its own lowest few and each of theirs were then run in the triple-zeta basis, where each method gives its lowest. They all start from r²SCAN's orbitals, so they can miss a state that it puts higher or lacks, as where Hartree–Fock would part the two spins further, or slide into another of the same symmetry. No solution's stability was tested, so one may be a saddle point, and too high. For each free atom, up to eight within 2 eV were run in every method. A d-block atom was also run from every high-spin filling of its s and d orbitals, and of their hybrids. Under about 100 eV, Hartree–Fock then made a like search of its own for the pair, and gives the lower of its two results. MP2 and CCSD(T) weren't run on that search's states.", "correlated_methods": "CCSD(T) is unrestricted MP2 in the triple-zeta basis, plus the difference between CCSD(T) and MP2 in the double-zeta one, without its highest empty orbitals. For the pair it's the lowest over the configurations that are lowest in r²SCAN, ωB97M-V or MP2. A run with an amplitude over 0.6 has broken down, and isn't counted, for the pair or for an atom. CCSD(T) also needs the same Hartree–Fock determinant in both bases. So under 100 eV it isn't given where a jump in the difference between their MP2 correlation energies suggests otherwise, as at about 0.2% of points. MP2 and CCSD(T) correlate the outer 33 of the 45 electrons, and are given only at distances where a gap still lies between those and the rest. In MP2 tests of four heavy pairs that freeze shallow shells, that raised the repulsion by up to 4% at 20 to 110 eV, and by up to 16% at a few eV.", "formulas": "ZBL, Kr–C and Molière aren't calculations of this pair. They're the general screened Coulomb formulas that simulators of sputtering and implantation use, with the last two on Firsov's screening length, as in SDTrimSP's manual (Mutzke et al., report IPP 2019-02).", "numerical_checks": "A sample of 89 pairs was searched again, about twice as widely. Atoms with open d shells are the hardest to search, and there is one such atom in 39 of those pairs, and two in 14. Of the sample's 1845 distances, the second search was over 0.05 eV lower at 5 (at worst by 0.08 eV, for Mg–La at 2.2 Å, or 4% of its energy of 2.11 eV), and the first at 4 (at worst by 0.12 eV, for Br–Zr at 2 Å, or 7.1% of its energy of -1.67 eV). At 24 test geometries of 12 pairs, a much finer grid, exact integrals on the same density, and dropping fewer nearly dependent functions each moved r²SCAN's repulsion by at most 0.004 eV, and at most 0.7%.", "lab_check": "This sort of pair hasn't been checked against measurements, which we have only for pairs of noble gases. Pairs of noble gases missed our check against 26 curves of 14 pairs, which were fitted to the scattering of fast beams between 1954 and 1974, and mostly come from one review (Leonas, Sov. Phys. Usp. 15, 266 (1973)). At the middles of those curves, from 0.4 to 78 eV, r²SCAN's closest approach is off by a mean 5.4% (the mark was 5%, the signed mean is +3.7% and the worst 13%), CCSD(T)'s by 5.4% and the ZBL formula's by 9.7%. In its changes between pairs, of a mean 0.61 Å, r²SCAN is off by 21% (the mark was a third), with the right sign in 219 of the 222 over 0.1 Å.", "doubts": ["Some of these results are doubtful; see the notes after them."], "free_atoms_in_r²SCAN": {"K": {"spin": 1, "highest_filled_level_eV": -2.59}, "Fe": {"spin": 4, "highest_filled_level_eV": -4.53}}, "energies_eV": [{"distance_Å": 0.2, "r²SCAN": 9368.4, "LDA": 9349.3, "PBE0": 9365.2, "ωB97M-V": 9370.0, "Hartree–Fock": 9379.2, "MP2": 9372.0, "CCSD(T)": 9373.0, "ZBL": 9174.4, "Kr–C": 9297.4, "Molière": 8999.5}, {"distance_Å": 0.25, "r²SCAN": 5847.4, "LDA": 5832.3, "PBE0": 5845.0, "ωB97M-V": 5848.7, "Hartree–Fock": 5854.8, "MP2": 5849.2, "CCSD(T)": 5849.9, "ZBL": 5696.0, "Kr–C": 5846.3, "Molière": 5760.0}, {"distance_Å": 0.3, "r²SCAN": 3796.3, "LDA": 3782.8, "PBE0": 3795.0, "ωB97M-V": 3798.1, "Hartree–Fock": 3807.1, "MP2": 3797.7, "CCSD(T)": 3799.4, "ZBL": 3740.4, "Kr–C": 3888.8, "Molière": 3934.5}, {"distance_Å": 0.35, "r²SCAN": 2542.4, "LDA": 2530.8, "PBE0": 2540.9, "ωB97M-V": 2543.8, "Hartree–Fock": 2549.7, "MP2": 2543.3, "CCSD(T)": 2544.6, "ZBL": 2560.2, "Kr–C": 2691.4, "Molière": 2813.7}, {"distance_Å": 0.4, "r²SCAN": 1767.3, "LDA": 1757.2, "PBE0": 1766.1, "ωB97M-V": 1768.7, "Hartree–Fock": 1773.5, "MP2": 1768.0, "CCSD(T)": 1769.2, "ZBL": 1810.2, "Kr–C": 1919.3, "Molière": 2079.8}, {"distance_Å": 0.45, "r²SCAN": 1275.8, "LDA": 1267.1, "PBE0": 1274.9, "ωB97M-V": 1277.3, "Hartree–Fock": 1281.7, "MP2": 1276.5, "CCSD(T)": 1277.7, "ZBL": 1313.9, "Kr–C": 1401.7, "Molière": 1575.1}, {"distance_Å": 0.5, "r²SCAN": 951.0, "LDA": 943.7, "PBE0": 950.6, "ωB97M-V": 952.5, "Hartree–Fock": 957.1, "MP2": 951.8, "CCSD(T)": 953.0, "ZBL": 974.4, "Kr–C": 1043.9, "Molière": 1214.8}, {"distance_Å": 0.6, "r²SCAN": 529.0, "LDA": 523.1, "PBE0": 529.1, "ωB97M-V": 530.6, "Hartree–Fock": 536.9, "MP2": 528.5, "CCSD(T)": 530.8, "ZBL": 564.0, "Kr–C": 607.1, "Molière": 751.1}, {"distance_Å": 0.7, "r²SCAN": 287.9, "LDA": 283.1, "PBE0": 288.3, "ωB97M-V": 289.4, "Hartree–Fock": 295.6, "MP2": 286.8, "CCSD(T)": 289.4, "ZBL": 343.8, "Kr–C": 371.1, "Molière": 481.0}, {"distance_Å": 0.8, "r²SCAN": 166.0, "LDA": 161.6, "PBE0": 166.5, "ωB97M-V": 167.4, "Hartree–Fock": 174.5, "MP2": 164.5, "CCSD(T)": 167.6, "ZBL": 217.8, "Kr–C": 235.8, "Molière": 315.3}, {"distance_Å": 0.9, "r²SCAN": 102.4, "LDA": 98.37, "PBE0": 102.9, "ωB97M-V": 103.7, "Hartree–Fock": 111.4, "MP2": 100.6, "CCSD(T)": 104.0, "ZBL": 142.1, "Kr–C": 154.3, "Molière": 210.3}, {"distance_Å": 1.0, "r²SCAN": 65.92, "LDA": 62.31, "PBE0": 66.64, "ωB97M-V": 67.33, "Hartree–Fock": 74.95, "MP2": 64.17, "CCSD(T)": 67.63, "ZBL": 95.01, "Kr–C": 103.3, "Molière": 142.1}, {"distance_Å": 1.1, "r²SCAN": 42.52, "LDA": 39.38, "PBE0": 43.2, "ωB97M-V": 43.75, "Hartree–Fock": 51.66, "MP2": 40.89, "CCSD(T)": 44.21, "ZBL": 64.79, "Kr–C": 70.49, "Molière": 96.99}, {"distance_Å": 1.2, "r²SCAN": 27.35, "LDA": 24.42, "PBE0": 28.11, "ωB97M-V": 28.58, "Hartree–Fock": 36.71, "MP2": 25.44, "CCSD(T)": 29.03, "ZBL": 44.97, "Kr–C": 48.78, "Molière": 66.76}, {"distance_Å": 1.3, "r²SCAN": 17.52, "LDA": 14.79, "PBE0": 18.34, "ωB97M-V": 18.72, "Hartree–Fock": 26.22, "MP2": 15.98, "CCSD(T)": 19.15, "ZBL": 31.7, "Kr–C": 34.14, "Molière": 46.28}, {"distance_Å": 1.4, "r²SCAN": 11.26, "LDA": 8.707, "PBE0": 12.09, "ωB97M-V": 12.39, "Hartree–Fock": 18.94, "MP2": 10.75, "CCSD(T)": 12.95, "ZBL": 22.67, "Kr–C": 24.11, "Molière": 32.27}, {"distance_Å": 1.5, "r²SCAN": 7.367, "LDA": 5.001, "PBE0": 8.196, "ωB97M-V": 8.419, "Hartree–Fock": 13.92, "MP2": 6.984, "CCSD(T)": 8.944, "ZBL": 16.43, "Kr–C": 17.16, "Molière": 22.62}, {"distance_Å": 1.6, "r²SCAN": 5.019, "LDA": 2.847, "PBE0": 5.621, "ωB97M-V": 5.908, "Hartree–Fock": 10.47, "MP2": 4.959, "CCSD(T)": 6.257, "ZBL": 12.05, "Kr–C": 12.29, "Molière": 15.92}, {"distance_Å": 1.8, "r²SCAN": 2.181, "LDA": 0.659, "PBE0": 2.624, "ωB97M-V": 2.801, "Hartree–Fock": 6.527, "MP2": 2.328, "CCSD(T)": 3.052, "ZBL": 6.696, "Kr–C": 6.391, "Molière": 7.983}, {"distance_Å": 2.0, "r²SCAN": 0.807, "LDA": -0.306, "PBE0": 1.204, "ωB97M-V": 1.314, "Hartree–Fock": 4.474, "MP2": 1.11, "CCSD(T)": 1.543, "ZBL": 3.867, "Kr–C": 3.374, "Molière": 4.052}, {"distance_Å": 2.2, "r²SCAN": 0.042, "LDA": -0.806, "PBE0": 0.422, "ωB97M-V": 0.503, "Hartree–Fock": 2.957, "MP2": 0.31, "CCSD(T)": 0.731, "ZBL": 2.306, "Kr–C": 1.802, "Molière": 2.077}, {"distance_Å": 2.4, "r²SCAN": -0.413, "LDA": -1.117, "PBE0": -0.039, "ωB97M-V": 0.033, "Hartree–Fock": 2.0, "MP2": -0.165, "CCSD(T)": 0.257, "ZBL": 1.411, "Kr–C": 0.971, "Molière": 1.074}], "closest_approach": {"about": "The turning point of a head-on collision with that energy in the centre-of-mass frame, by interpolating each method's energies.", "values": [{"energy_eV": 1, "distance_Å": {"r²SCAN": 1.963, "LDA": 1.755, "PBE0": 2.043, "ωB97M-V": 2.066, "MP2": 2.023, "CCSD(T)": 2.121, "ZBL": 2.546, "Kr–C": 2.39, "Molière": 2.422}, "formulas'_errors_in_%_of_r²SCAN's_distance": {"ZBL": 29.6, "Kr–C": 21.7, "Molière": 23.3}, "of_the_methods_but_Hartree–Fock": {"spread_in_%_of_r²SCAN's_distance": 18.7, "against_ZBL": "all stop the atoms closer together"}}, {"energy_eV": 3, "distance_Å": {"r²SCAN": 1.726, "LDA": 1.591, "PBE0": 1.765, "ωB97M-V": 1.782, "Hartree–Fock": 2.193, "MP2": 1.733, "CCSD(T)": 1.805, "ZBL": 2.097, "Kr–C": 2.037, "Molière": 2.09}, "formulas'_errors_in_%_of_r²SCAN's_distance": {"ZBL": 21.5, "Kr–C": 18.0, "Molière": 21.1}, "of_the_methods_but_Hartree–Fock": {"spread_in_%_of_r²SCAN's_distance": 12.4, "against_ZBL": "all stop the atoms closer together"}}, {"energy_eV": 10, "distance_Å": {"r²SCAN": 1.427, "LDA": 1.374, "PBE0": 1.448, "ωB97M-V": 1.455, "Hartree–Fock": 1.617, "MP2": 1.417, "CCSD(T)": 1.469, "ZBL": 1.662, "Kr–C": 1.662, "Molière": 1.734}, "formulas'_errors_in_%_of_r²SCAN's_distance": {"ZBL": 16.4, "Kr–C": 16.5, "Molière": 21.5}, "of_the_methods_but_Hartree–Fock": {"spread_in_%_of_r²SCAN's_distance": 6.7, "against_ZBL": "all stop the atoms closer together"}}, {"energy_eV": 30, "distance_Å": {"r²SCAN": 1.179, "LDA": 1.157, "PBE0": 1.185, "ωB97M-V": 1.189, "Hartree–Fock": 1.26, "MP2": 1.165, "CCSD(T)": 1.192, "ZBL": 1.316, "Kr–C": 1.337, "Molière": 1.42}, "formulas'_errors_in_%_of_r²SCAN's_distance": {"ZBL": 11.6, "Kr–C": 13.4, "Molière": 20.5}, "of_the_methods_but_Hartree–Fock": {"spread_in_%_of_r²SCAN's_distance": 2.9, "against_ZBL": "all stop the atoms closer together"}}, {"energy_eV": 100, "distance_Å": {"r²SCAN": 0.905, "LDA": 0.897, "PBE0": 0.906, "ωB97M-V": 0.908, "Hartree–Fock": 0.926, "MP2": 0.901, "CCSD(T)": 0.909, "ZBL": 0.987, "Kr–C": 1.008, "Molière": 1.092}, "formulas'_errors_in_%_of_r²SCAN's_distance": {"ZBL": 9.0, "Kr–C": 11.4, "Molière": 20.6}, "of_the_methods_but_Hartree–Fock": {"spread_in_%_of_r²SCAN's_distance": 1.3, "against_ZBL": "all stop the atoms closer together"}}, {"energy_eV": 300, "distance_Å": {"r²SCAN": 0.693, "LDA": 0.69, "PBE0": 0.693, "ωB97M-V": 0.694, "Hartree–Fock": 0.697, "MP2": 0.692, "CCSD(T)": 0.694, "ZBL": 0.729, "Kr–C": 0.746, "Molière": 0.812}, "formulas'_errors_in_%_of_r²SCAN's_distance": {"ZBL": 5.2, "Kr–C": 7.7, "Molière": 17.2}, "of_the_methods_but_Hartree–Fock": {"spread_in_%_of_r²SCAN's_distance": 0.5, "against_ZBL": "all stop the atoms closer together"}}, {"energy_eV": 1000, "distance_Å": {"r²SCAN": 0.4915, "LDA": 0.4902, "PBE0": 0.4914, "ωB97M-V": 0.4917, "Hartree–Fock": 0.4925, "MP2": 0.4916, "CCSD(T)": 0.4918, "ZBL": 0.4955, "Kr–C": 0.508, "Molière": 0.539}, "formulas'_errors_in_%_of_r²SCAN's_distance": {"ZBL": 0.8, "Kr–C": 3.3, "Molière": 9.7}, "of_the_methods_but_Hartree–Fock": {"spread_in_%_of_r²SCAN's_distance": 0.3, "against_ZBL": "all stop the atoms closer together"}}, {"energy_eV": 3000, "distance_Å": {"r²SCAN": 0.3288, "LDA": 0.3283, "PBE0": 0.3288, "ωB97M-V": 0.3289, "Hartree–Fock": 0.3292, "MP2": 0.3289, "CCSD(T)": 0.3289, "ZBL": 0.3285, "Kr–C": 0.3348, "Molière": 0.34}, "formulas'_errors_in_%_of_r²SCAN's_distance": {"ZBL": -0.1, "Kr–C": 1.8, "Molière": 3.4}, "of_the_methods_but_Hartree–Fock": {"spread_in_%_of_r²SCAN's_distance": 0.2, "against_ZBL": "they disagree on the sign"}}]}, "momentum_transfer_cross_section": {"about": "The classical scattering integral of 1 − cos θ over the impact area, at that energy in the centre-of-mass frame, by our own quadrature. A calculated curve counts only where it's positive, so the pair's attraction is left out. The nuclear stopping is the energy that the moving atom loses to one at rest, integrated over the impact area, and so is that area times half its loss in a head-on collision. It's for the elements' mean masses, and leaves out electronic stopping.", "values": [{"energy_eV": 100, "area_Å²": {"r²SCAN": 3.06, "LDA": 3.0, "PBE0": 3.07, "ωB97M-V": 3.08, "MP2": 3.01, "CCSD(T)": 3.09, "ZBL": 3.66, "Kr–C": 3.83, "Molière": 4.43}, "formulas'_errors_in_%_of_r²SCAN's_area": {"ZBL": 19.7, "Kr–C": 25.0, "Molière": 44.7}, "nuclear_stopping": {"K on Fe": {"energy_in_the_laboratory_eV": 170, "eV_Å²": {"r²SCAN": 252.0, "ZBL": 302.0}}, "Fe on K": {"energy_in_the_laboratory_eV": 243, "eV_Å²": {"r²SCAN": 360.0, "ZBL": 431.0}}}}, {"energy_eV": 300, "area_Å²": {"r²SCAN": 1.81, "LDA": 1.79, "PBE0": 1.81, "ωB97M-V": 1.81, "MP2": 1.8, "CCSD(T)": 1.81, "ZBL": 2.07, "Kr–C": 2.17, "Molière": 2.57}, "formulas'_errors_in_%_of_r²SCAN's_area": {"ZBL": 14.6, "Kr–C": 20.1, "Molière": 42.4}, "nuclear_stopping": {"K on Fe": {"energy_in_the_laboratory_eV": 510, "eV_Å²": {"r²SCAN": 446.0, "ZBL": 511.0}}, "Fe on K": {"energy_in_the_laboratory_eV": 728, "eV_Å²": {"r²SCAN": 637.0, "ZBL": 731.0}}}}, {"energy_eV": 1000, "area_Å²": {"r²SCAN": 0.965, "LDA": 0.961, "PBE0": 0.965, "ωB97M-V": 0.966, "MP2": 0.965, "CCSD(T)": 0.966, "ZBL": 1.0, "Kr–C": 1.05, "Molière": 1.22}, "formulas'_errors_in_%_of_r²SCAN's_area": {"ZBL": 3.9, "Kr–C": 9.0, "Molière": 26.8}, "nuclear_stopping": {"K on Fe": {"energy_in_the_laboratory_eV": 1700, "eV_Å²": {"r²SCAN": 795.0, "ZBL": 826.0}}, "Fe on K": {"energy_in_the_laboratory_eV": 2428, "eV_Å²": {"r²SCAN": 1140.0, "ZBL": 1180.0}}}}, {"energy_eV": 3000, "area_Å²": {"r²SCAN": 0.461, "LDA": 0.459, "PBE0": 0.461, "ωB97M-V": 0.461, "MP2": 0.461, "CCSD(T)": 0.461, "ZBL": 0.466, "Kr–C": 0.487, "Molière": 0.527}, "formulas'_errors_in_%_of_r²SCAN's_area": {"ZBL": 1.0, "Kr–C": 5.6, "Molière": 14.4}, "nuclear_stopping": {"K on Fe": {"energy_in_the_laboratory_eV": 5100, "eV_Å²": {"r²SCAN": 1140.0, "ZBL": 1150.0}}, "Fe on K": {"energy_in_the_laboratory_eV": 7285, "eV_Å²": {"r²SCAN": 1630.0, "ZBL": 1640.0}}}}]}, "electronic_states": {"about": "In r²SCAN. The screening is the energy as a share of the bare nuclei's repulsion. The spin is the excess of electrons with one spin over those with the other, or 2S. Where S² is well over S(S + 1), the determinant mixes several spin states, and its spin needn't be the true ground state's. Other methods' spins are given where their lowest configuration's differs. A dipole is positive if the second atom's end is. The next configuration's energy is over the lowest's, and is given only where one that was run lies within 1 eV. It has to differ in its numbers of σ, π, δ or φ electrons, or of doubly filled orbitals.", "values": [{"distance_Å": 0.2, "screening": 0.263, "electrons": "21 σ, 20 π, 4 δ", "spin": 1, "S²": 0.75, "highest_filled_level_eV": -4.14, "dipole_D": 1.53, "starts_tried": 7}, {"distance_Å": 0.25, "screening": 0.206, "electrons": "21 σ, 20 π, 4 δ", "spin": 1, "S²": 0.75, "highest_filled_level_eV": -4.08, "dipole_D": 1.36, "starts_tried": 8}, {"distance_Å": 0.3, "screening": 0.16, "electrons": "20 σ, 21 π, 4 δ", "spin": 1, "S²": 0.76, "highest_filled_level_eV": -2.87, "dipole_D": -3.8, "next_configuration_eV": 0.88, "starts_tried": 8}, {"distance_Å": 0.35, "screening": 0.125, "electrons": "20 σ, 21 π, 4 δ", "spin": 1, "S²": 0.76, "highest_filled_level_eV": -2.68, "dipole_D": -3.28, "starts_tried": 9}, {"distance_Å": 0.4, "screening": 0.0994, "electrons": "20 σ, 21 π, 4 δ", "spin": 1, "S²": 0.76, "highest_filled_level_eV": -2.47, "dipole_D": -3.24, "next_configuration_eV": 0.88, "starts_tried": 8}, {"distance_Å": 0.45, "screening": 0.0807, "electrons": "20 σ, 21 π, 4 δ", "spin": 1, "S²": 0.76, "highest_filled_level_eV": -2.28, "dipole_D": -3.17, "next_configuration_eV": 0.62, "starts_tried": 8}, {"distance_Å": 0.5, "screening": 0.0668, "electrons": "20 σ, 21 π, 4 δ", "spin": 1, "S²": 0.76, "highest_filled_level_eV": -2.09, "dipole_D": -2.83, "next_configuration_eV": 0.41, "starts_tried": 8}, {"distance_Å": 0.6, "screening": 0.0446, "electrons": "21 σ, 20 π, 4 δ", "spin": 1, "S²": 0.75, "highest_filled_level_eV": -3.83, "dipole_D": -1.24, "starts_tried": 6}, {"distance_Å": 0.7, "screening": 0.0283, "electrons": "21 σ, 20 π, 4 δ", "spin": 1, "S²": 0.75, "highest_filled_level_eV": -4.03, "dipole_D": -1.42, "starts_tried": 6}, {"distance_Å": 0.8, "screening": 0.0187, "electrons": "21 σ, 20 π, 4 δ", "spin": 1, "S²": 0.75, "highest_filled_level_eV": -4.38, "dipole_D": -0.44, "starts_tried": 7}, {"distance_Å": 0.9, "screening": 0.013, "electrons": "21 σ, 20 π, 4 δ", "spin": 1, "S²": 0.75, "highest_filled_level_eV": -5.75, "dipole_D": 1.39, "starts_tried": 8}, {"distance_Å": 1.0, "screening": 0.00927, "electrons": "22 σ, 19 π, 4 δ", "spin": 1, "S²": 0.75, "highest_filled_level_eV": -5.3, "dipole_D": 1.49, "next_configuration_eV": 0.33, "starts_tried": 8}, {"distance_Å": 1.1, "screening": 0.00657, "electrons": "22 σ, 20 π, 3 δ", "spin": 1, "S²": 0.75, "highest_filled_level_eV": -5.03, "dipole_D": 1.63, "next_configuration_eV": 0.38, "starts_tried": 12}, {"distance_Å": 1.2, "screening": 0.00461, "electrons": "22 σ, 20 π, 3 δ", "spin": 1, "S²": 0.75, "highest_filled_level_eV": -4.38, "dipole_D": 1.11, "next_configuration_eV": 0.81, "starts_tried": 14}, {"distance_Å": 1.3, "screening": 0.0032, "electrons": "22 σ, 20 π, 3 δ", "spin": 1, "S²": 0.76, "highest_filled_level_eV": -3.87, "dipole_D": 0.39, "spin_in_other_methods": {"Hartree–Fock": 3}, "starts_tried": 19}, {"distance_Å": 1.4, "screening": 0.00222, "electrons": "22 σ, 20 π, 3 δ", "spin": 1, "S²": 0.77, "highest_filled_level_eV": -3.35, "dipole_D": -0.44, "spin_in_other_methods": {"Hartree–Fock": 3}, "starts_tried": 15}, {"distance_Å": 1.5, "screening": 0.00155, "electrons": "22 σ, 20 π, 3 δ", "spin": 1, "S²": 0.81, "highest_filled_level_eV": -2.98, "dipole_D": -1.36, "spin_in_other_methods": {"Hartree–Fock": 3}, "next_configuration_eV": 0.55, "starts_tried": 16}, {"distance_Å": 1.6, "screening": 0.00113, "electrons": "22 σ, 20 π, 3 δ", "spin": 1, "S²": 0.92, "highest_filled_level_eV": -2.72, "dipole_D": -2.4, "spin_in_other_methods": {"PBE0": 3, "ωB97M-V": 3, "Hartree–Fock": 3, "MP2": 3, "CCSD(T)": 3}, "next_configuration_eV": 0.13, "starts_tried": 19}, {"distance_Å": 1.8, "screening": 0.000552, "electrons": "23 σ, 20 π, 2 δ", "spin": 3, "S²": 3.86, "highest_filled_level_eV": -3.63, "dipole_D": -5.29, "next_configuration_eV": 0.22, "starts_tried": 20}, {"distance_Å": 2.0, "screening": 0.000227, "electrons": "23 σ, 20 π, 2 δ", "spin": 3, "S²": 3.88, "highest_filled_level_eV": -3.49, "dipole_D": -5.63, "spin_in_other_methods": {"Hartree–Fock": 5}, "next_configuration_eV": 0.23, "starts_tried": 18}, {"distance_Å": 2.2, "screening": 1.3e-05, "electrons": "23 σ, 20 π, 2 δ", "spin": 3, "S²": 3.9, "highest_filled_level_eV": -3.07, "dipole_D": -5.87, "spin_in_other_methods": {"Hartree–Fock": 5}, "next_configuration_eV": 0.17, "starts_tried": 18}, {"distance_Å": 2.4, "screening": -0.000139, "electrons": "23 σ, 20 π, 2 δ", "spin": 3, "S²": 3.95, "highest_filled_level_eV": -2.68, "dipole_D": -6.09, "spin_in_other_methods": {"Hartree–Fock": 5}, "next_configuration_eV": 0.1, "starts_tried": 19}]}, "convergence_with_the_basis": [{"distance_Å": 0.35, "r²SCAN_eV": {"double_zeta": 2574.3, "triple_zeta": 2542.4, "quadruple_zeta": 2540.4}, "triple_over_quadruple_in_%": 0.1}, {"distance_Å": 0.7, "r²SCAN_eV": {"double_zeta": 293.5, "triple_zeta": 287.9, "quadruple_zeta": 287.5}, "triple_over_quadruple_in_%": 0.1}, {"distance_Å": 1.2, "r²SCAN_eV": {"double_zeta": 28.49, "triple_zeta": 27.35, "quadruple_zeta": 27.26}, "triple_over_quadruple_in_%": 0.3}, {"distance_Å": 1.8, "r²SCAN_eV": {"double_zeta": 2.276, "triple_zeta": 2.181, "quadruple_zeta": 2.169}, "triple_over_quadruple_in_%": 0.5}], "against_VASP": {"about": "How close VASP's PAW files can come. These are other runs than those above: r²SCAN without spin and with Fermi smearing of 0.3 eV, for the pair and its atoms, so that both codes treat spin and occupations alike. The values are free energies. VASP had its PBE-made files, a cubic box of 11 Å and the stated cutoff. Its error is against PySCF with all electrons, and includes those of its frozen cores, its overlapping spheres, its cutoff and its box, and that of PySCF's basis. The box's reached 3.5% in tests with Cs, at 3 eV. VASP's error is given as a percentage only where the all-electron repulsion is over 3 eV. A null is a run that didn't converge or finish, as VASP's may not where its spheres overlap far.", "values": [{"distance_Å": 0.8, "all_electrons_eV": 163.2, "VASP_eV": {"K_pv and Fe at 400 eV": 194.4, "K_sv and Fe_pv at 400 eV": 266.2, "K_sv_GW and Fe_sv_GW at 900 eV": 242.9}, "error_in_%": {"K_pv and Fe at 400 eV": 19.1, "K_sv and Fe_pv at 400 eV": 63.1, "K_sv_GW and Fe_sv_GW at 900 eV": 48.8}}, {"distance_Å": 0.9, "all_electrons_eV": 99.73, "VASP_eV": {"K_pv and Fe at 400 eV": 129.1, "K_sv and Fe_pv at 400 eV": 161.2, "K_sv_GW and Fe_sv_GW at 900 eV": 149.5}, "error_in_%": {"K_pv and Fe at 400 eV": 29.4, "K_sv and Fe_pv at 400 eV": 61.6, "K_sv_GW and Fe_sv_GW at 900 eV": 49.9}}, {"distance_Å": 1.0, "all_electrons_eV": 62.87, "VASP_eV": {"K_pv and Fe at 400 eV": 84.94, "K_sv and Fe_pv at 400 eV": 101.0, "K_sv_GW and Fe_sv_GW at 900 eV": 89.29}, "error_in_%": {"K_pv and Fe at 400 eV": 35.1, "K_sv and Fe_pv at 400 eV": 60.7, "K_sv_GW and Fe_sv_GW at 900 eV": 42.0}}, {"distance_Å": 1.1, "all_electrons_eV": 39.66, "VASP_eV": {"K_pv and Fe at 400 eV": 55.42, "K_sv and Fe_pv at 400 eV": 63.6, "K_sv_GW and Fe_sv_GW at 900 eV": 52.11}, "error_in_%": {"K_pv and Fe at 400 eV": 39.7, "K_sv and Fe_pv at 400 eV": 60.4, "K_sv_GW and Fe_sv_GW at 900 eV": 31.4}}, {"distance_Å": 1.2, "all_electrons_eV": 24.71, "VASP_eV": {"K_pv and Fe at 400 eV": 35.69, "K_sv and Fe_pv at 400 eV": 38.69, "K_sv_GW and Fe_sv_GW at 900 eV": 30.0}, "error_in_%": {"K_pv and Fe at 400 eV": 44.4, "K_sv and Fe_pv at 400 eV": 56.6, "K_sv_GW and Fe_sv_GW at 900 eV": 21.4}}, {"distance_Å": 1.3, "all_electrons_eV": 14.98, "VASP_eV": {"K_pv and Fe at 400 eV": 22.52, "K_sv and Fe_pv at 400 eV": 22.45, "K_sv_GW and Fe_sv_GW at 900 eV": 17.04}, "error_in_%": {"K_pv and Fe at 400 eV": 50.3, "K_sv and Fe_pv at 400 eV": 49.8, "K_sv_GW and Fe_sv_GW at 900 eV": 13.7}}, {"distance_Å": 1.4, "all_electrons_eV": 8.767, "VASP_eV": {"K_pv and Fe at 400 eV": 13.8, "K_sv and Fe_pv at 400 eV": 12.5, "K_sv_GW and Fe_sv_GW at 900 eV": 9.476}, "error_in_%": {"K_pv and Fe at 400 eV": 57.4, "K_sv and Fe_pv at 400 eV": 42.6, "K_sv_GW and Fe_sv_GW at 900 eV": 8.1}}, {"distance_Å": 1.5, "all_electrons_eV": 4.904, "VASP_eV": {"K_pv and Fe at 400 eV": 8.152, "K_sv and Fe_pv at 400 eV": 6.751, "K_sv_GW and Fe_sv_GW at 900 eV": 5.104}, "error_in_%": {"K_pv and Fe at 400 eV": 66.2, "K_sv and Fe_pv at 400 eV": 37.7, "K_sv_GW and Fe_sv_GW at 900 eV": 4.1}}, {"distance_Å": 1.6, "all_electrons_eV": 2.579, "VASP_eV": {"K_pv and Fe at 400 eV": 4.622, "K_sv and Fe_pv at 400 eV": 3.539, "K_sv_GW and Fe_sv_GW at 900 eV": 2.628}}, {"distance_Å": 1.8, "all_electrons_eV": 0.463, "VASP_eV": {"K_pv and Fe at 400 eV": 1.287, "K_sv and Fe_pv at 400 eV": 0.797, "K_sv_GW and Fe_sv_GW at 900 eV": 0.489}}, {"distance_Å": 2.0, "all_electrons_eV": -0.243, "VASP_eV": {"K_pv and Fe at 400 eV": 0.136, "K_sv and Fe_pv at 400 eV": -0.087, "K_sv_GW and Fe_sv_GW at 900 eV": -0.205}}]}, "notes_on_the_results": {"doubts": ["At 1.2, 1.3, 1.4, 1.5 Å MP2 is over 1.5 eV and over 10% from CCSD(T), so its second order isn't enough there."]}, "run_times": ["a free atom's levels in PySCF, in r²SCAN and then Hartree–Fock, to choose its frozen core, 2 runs (1 atoms): 3 to 9 s each on 16 vCPUs (AMD EPYC).", "all-electron runs of a free atom in PySCF: a search of its configurations in r²SCAN, and then LDA, PBE0, ωB97M-V, Hartree–Fock, MP2 and CCSD(T), 2 runs (1 atoms): 16 to 110 s each on 16 vCPUs (AMD EPYC, Intel Xeon).", "all-electron runs of the pair at each distance in PySCF: a search of its configurations in r²SCAN, and then LDA, PBE0, ωB97M-V, Hartree–Fock, MP2 and CCSD(T) (2 atoms): 4,168 s on 32 vCPUs (AMD EPYC).", "a search of the pair's configurations, in all-electron Hartree–Fock in PySCF (2 atoms): 591 s on 16 vCPUs (AMD EPYC).", "all-electron runs of a free atom in PySCF, from each high-spin filling of its s and d orbitals: r²SCAN, LDA, PBE0, ωB97M-V, Hartree–Fock, MP2 and CCSD(T) (1 atoms): 98 s on 16 vCPUs (AMD EPYC).", "all-electron r²SCAN single points without spin in PySCF, of the pair and its atoms (2 atoms): 158 s on 16 vCPUs (Intel Xeon)."]}